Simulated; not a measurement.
{"formula": "Sn4Se5S", "space_group": "C2/m", "property": "band gap", "method": {"name": "HSE06, without phonons or spin–orbit coupling, but for the values that name the coupling", "program": "dft", "known_error": "In our tests HSE06 closed several narrow gaps, of up to 0.3 eV, and an optical one of 0.75 eV. A zero can also be false where the real crystal has a lower symmetry."}, "notes": ["The calculation keeps the crystal's symmetry, so it could miss a gap that needs orbitals or charges to order, or atoms to pair."], "structure": {"cell": {"a": 17.268, "b": 3.898, "c": 8.157, "beta": 103.74}, "sites": [["Sn", "4i", 0.1686, 0, 0.5807], ["Sn", "4i", 0.4915, 0, 0.2385], ["Se", "2a", 0, 0, 0], ["Se", "4i", 0.3315, 0, 0.6638], ["Se", "4i", 0.3305, 0, 0.1837], ["S", "2c", 0, 0, 0.5]], "relaxed_in": "r²SCAN+rVV10", "starting_structure": "a calculated one from the Alexandria database"}, "values": {"band_gap_eV": 0.0, "band_gap_with_spin_orbit_eV": 0.0}, "ground_state": {"method": "r²SCAN+rVV10", "program": "dft", "energy_above_hull_meV_per_atom": 75, "band_gap_eV": 0.0, "band_gap_with_spin_orbit_eV": 0.0, "magnetic_order": "none"}, "notes_on_the_results": {"notes": ["When HSE06 is made self-consistent with spin–orbit coupling, there is still no gap."]}, "run_times": {"this_property": ["HSE06 single point with band energies (10 atoms, 80 k-points, bands at 7 k-points): 39 s on 16 vCPUs (AMD EPYC).", "r²SCAN+SOC single point with band energies (10 atoms, 108 k-points, with a search for the band edges over many further k-points): 40 s on 16 vCPUs (AMD EPYC).", "HSE06+SOC single point with band energies (10 atoms, 80 k-points, bands at 5 k-points): 4.2 min on 32 vCPUs (AMD EPYC).", "r²SCAN single point (10 atoms, 36 k-points): 8 s on 4 vCPUs (AMD EPYC).", "r²SCAN single point (10 atoms, 405 k-points): 11 s on 16 vCPUs (AMD EPYC).", "r²SCAN single point with band energies (10 atoms, 160 k-points, bands at 239 k-points): 14 s on 16 vCPUs (Intel Xeon).", "Together these used 2.7 vCPU-hours."]}}